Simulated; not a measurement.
{"formula": "Ba3Co(CN)3", "space_group": "P6_3/m", "property": "orbital make-up of the electronic states", "method": {"name": "r²SCAN, with Löwdin's projections of the states", "program": "our DFT code", "known_error": "In our tests on 61 crystals, our DFT code and VASP agreed within 0.05 eV on a centre and 1 point on a share nine times in ten, but another choice of orbitals often changes a share by 10 to 60% of itself, and typically moves a centre by 0.1 eV, or by 0.3 for an early metal's d and 0.7 for a metal's p."}, "notes": ["Our DFT code projects the states on free atoms' orbitals, made orthogonal by Löwdin's method, and our own script averages over energy, so counts and shares are approximate.", "A shell's centre is the mean energy of the middle 80% of its filled states, over all its element's atoms, and its marks are the means around their 10% and 90% points. Its count includes its share of the bonds, so a formally empty shell has one too.", "What a shell has below the lowest energy that is counted, as in the 2s bands of N, O and F, is left out, so its count can be short.", "Energies are from the valence-band top, and states are counted down to −12 eV, or −17 for Ba 5p. A shell may have gaps between its marks, so its centre is a mean and needn't be a level. Weight in a distant band can pull a mark far out, and the centre too.", "The shares of the highest filled and the lowest empty state are means over any states that are degenerate with them. Those within 0.3 eV can differ, since a flatter band nearby can outweigh that state.", "The rest of the states lies in shells that aren't named, such as most elements' outer s, or in no orbital, as between the atoms. Most metals' empty p shells aren't projected on, so their neighbours' counts and shares take in part of that weight.", "The empty d shell of Ba is projected on for the shares, and not for the counts.", "The d shell of Ba is wide enough to take in part of the neighbours' states, so its weight in the filled states can be too high.", "These states are calculated without spin–orbit coupling, which would split Ba 5p."], "structure": {"cell": {"a": 9.069, "c": 5.775}, "sites": [["Ba", "6h", 0.3775, 0.0691, 0.25], ["Co", "2c", "1/3", "2/3", 0.25], ["C", "6h", 0.156, 0.6941, 0.25], ["N", "6h", 0.0317, 0.7155, 0.25]], "relaxed_in": "r²SCAN", "starting_structure": "a calculated one from the Materials Project"}, "values": {"filled_shells": {"Ba 5p": {"electrons_per_atom": 5.9, "centre_eV": -13.82, "lower_mark_eV": -14.1, "upper_mark_eV": -12.9}, "Co 3d": {"electrons_per_atom": 7.8, "centre_eV": -2.07, "lower_mark_eV": -6.2, "upper_mark_eV": -1.3}, "C 2p": {"electrons_per_atom": 2.8, "centre_eV": -5.42, "lower_mark_eV": -7.8, "upper_mark_eV": -1.9}, "N 2p": {"electrons_per_atom": 4.0, "centre_eV": -5.13, "lower_mark_eV": -7.2, "upper_mark_eV": -1.4}}, "shares_within_0.3_eV_of_the_valence_band_top_percent": {"Ba 5d": 33, "N 2p": 25, "C 2p": 22, "Co 3d": 1, "the rest": 18}, "shares_within_0.3_eV_of_the_conduction_band_bottom_percent": {"Ba 5d": 51, "C 2p": 15, "Co 3d": 9, "N 2p": 8, "the rest": 17}, "shares_of_the_highest_filled_state_percent": {"N 2p": 26, "Ba 5d": 25, "C 2p": 23, "Co 3d": 1, "the rest": 24}, "shares_of_the_lowest_empty_state_percent": {"Ba 5d": 56, "C 2p": 17, "N 2p": 11, "the rest": 16}}, "ground_state": {"method": "r²SCAN", "program": "our DFT code", "energy_above_hull_meV_per_atom": 0, "magnetic_order": "none"}, "notes_on_the_results": {"notes": ["The highest energy at which Ba 5p holds most of the states is −13.53 eV, and the next band begins 3.85 eV above that.", "The remaining notes are on the crystal's structure and ground state.", "At its size, the gap in r²SCAN is typically 20 to 40% too narrow, by our tests, and can be under half the real one."]}, "run_times": {"this_property": ["Our DFT code, r²SCAN single point with density of states, 2 runs (20 atoms, 80 k-points, 490-point k-mesh for the density of states): 24 to 25 s each on 16 vCPUs (AMD EPYC).", "Of these, the runs added for the analysis of the shells (methods run: r²SCAN) used 6.4 vCPU-minutes.", "Of these, the runs added for the analysis of the band edges (methods run: r²SCAN) used 6.7 vCPU-minutes.", "A calculation may also rest on runs that weren't added for it."]}}